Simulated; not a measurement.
{"formula": "Ba4Pd3Ag", "space_group": "Pmm2", "property": "orbital make-up of the electronic states", "method": {"name": "r²SCAN, with Löwdin's projections of the states", "program": "our DFT code", "known_error": "In our tests on 61 crystals, our DFT code and VASP agreed within 0.05 eV on a centre and 1 point on a share nine times in ten, but another choice of orbitals often changes a share by 10 to 60% of itself, and typically moves a centre by 0.1 eV, or by 0.3 for an early metal's d and 0.7 for a metal's p."}, "notes": ["Our DFT code projects the states on free atoms' orbitals, made orthogonal by Löwdin's method, and our own script averages over energy, so counts and shares are approximate.", "A shell's centre is the mean energy of the middle 80% of its filled states, over all its element's atoms, and its marks are the means around their 10% and 90% points. Its count includes its share of the bonds, so a formally empty shell has one too.", "Energies are from the Fermi level, and states are counted down to −12 eV, or −17 for Ba 5p. A shell may have gaps between its marks, so its centre is a mean and needn't be a level. Weight in a distant band can pull a mark far out, and the centre too.", "Densities of states are of both spins, and are converged to about 5%, except beside narrow peaks and in dips. Those at the Fermi level are averaged over about 0.1 eV, so beside a steep edge they take in its tail.", "The rest of the states lies in shells that aren't named, such as most elements' outer s, or in no orbital, as between the atoms. Most metals' empty p shells aren't projected on, so their neighbours' counts and shares take in part of that weight.", "The empty d shell of Ba is projected on for the shares, and not for the counts.", "The d shell of Ba is wide enough to take in part of the neighbours' states, so its weight at the Fermi level can be too high.", "These states are calculated without spin–orbit coupling, which would split Ba 5p."], "values": {"filled_shells": {"Ba 5p": {"electrons_per_atom": 6.0, "centre_eV": -14.13, "lower_mark_eV": -14.5, "upper_mark_eV": -13.8}, "Pd 4d": {"electrons_per_atom": 9.7, "centre_eV": -2.57, "lower_mark_eV": -3.2, "upper_mark_eV": -1.9}, "Ag 4d": {"electrons_per_atom": 9.9, "centre_eV": -5.18, "lower_mark_eV": -5.3, "upper_mark_eV": -4.9}}, "states_at_the_fermi_level_per_eV_per_atom": 0.42, "mean_states_per_eV_per_atom_in_ranges_from_the_fermi_level": {"−1.5 to 0 eV": 0.42, "−0.3 to 0 eV": 0.34, "0 to 0.3 eV": 0.58, "0 to 1.5 eV": 0.87}, "shares_at_the_fermi_level_percent": {"Ba 5d": 59, "Pd 4d": 6, "Ag 4d": 1, "the rest": 35}, "states_at_the_fermi_level_per_eV_per_atom_of_its_element": {"Ba 5d": 0.5, "Pd 4d": 0.07, "Ag 4d": 0.018}}, "structure": {"cell": {"a": 4.462, "b": 4.79, "c": 11.968}, "sites": [["Ba", "1a", 0, 0, 0], ["Ba", "1b", 0, 0.5, 0.2877], ["Ba", "1c", 0.5, 0, 0.5061], ["Ba", "1d", 0.5, 0.5, 0.7666], ["Pd", "1a", 0, 0, 0.711], ["Pd", "1b", 0, 0.5, 0.5666], ["Pd", "1c", 0.5, 0, 0.2081], ["Ag", "1d", 0.5, 0.5, 0.0767]], "relaxed_in": "r²SCAN", "starting_structure": "a calculated one from the Alexandria database"}, "ground_state": {"method": "r²SCAN", "program": "our DFT code", "energy_above_hull_meV_per_atom": 5, "magnetic_order": "none"}, "notes_on_the_results": {"notes": ["Within 1.5 eV of the Fermi level the density of states, per eV and atom and averaged over about 0.1 eV, is highest (1.33) at the upper end of that range. Within 1.5 eV of the Fermi level it is lowest (0.080) at −0.50 eV."]}, "run_times": {"this_property": ["Our DFT code, r²SCAN single point with density of states, 2 runs (8 atoms, 192 k-points, 1,260-point k-mesh for the density of states): 58 to 67 s each on 16 vCPUs (AMD EPYC).", "Of these, the runs added for the analysis of the shells (methods run: r²SCAN) used 18 vCPU-minutes.", "Of these, the runs added for the analysis of the Fermi level (methods run: r²SCAN) used 15 vCPU-minutes.", "A calculation may also rest on runs that weren't added for it."]}}